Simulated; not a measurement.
{"formula": "FrMnF4·2H2O", "space_group": "C2/c", "property": "magnetic ground state among collinear orders", "method": {"name": "r²SCAN+U (U = 1.7 eV on Mn)", "program": "dft", "known_error": "On oxides and halides with a U in our tests, it told rightly whether a magnet has a net moment or is an antiferromagnet in 158 of 184, missed measured ordered moments by 0.3 μB on average, and gave an order to 10 of 11 that really have none."}, "notes": ["The moments are spins alone, and a site's is that within a sphere whose radius is about 0.4 of its atom's shortest bond.", "The values with spin–orbit coupling rest on a further run, with no atom moved and the spins started along c. All the others leave it out.", "Nearly all the compounds of Fr from which the hull is built are copies of like elements' compounds, so a missing competing phase is likelier than usual.", "In our tests on five chlorides and bromides, the gap in r²SCAN with a U was up to 1.5 eV too narrow. We have tested no fluoride, whose gap may be several eV too narrow."], "caution": "Some of these results are doubtful; see the notes after them.", "structure": {"cell": {"a": 11.922, "b": 6.756, "c": 9.372, "beta": 122.12}, "sites": [["Fr", "4e", 0, 0.2227, 0.25], ["Mn", "4c", 0.25, 0.25, 0], ["O", "8f", 0.1303, 0.351, 0.733], ["H", "8f", 0.0493, 0.2813, 0.6508], ["H", "8f", 0.1707, 0.4047, 0.6735], ["F", "8f", 0.0948, 0.1683, 0.9836], ["F", "8f", 0.2295, 0.4973, 0.5625]], "relaxed_in": "r²SCAN+U (U = 1.7 eV on Mn)", "starting_structure": "a guess, made by putting other elements into another crystal's structure, with its cell estimated from like compounds, by learned potentials and a fit to DFT's volumes"}, "values": {"magnetic_order": "ferromagnetic", "kind_of_order_is_decided_in_this_method": false, "net_moment_μB_per_formula_unit": 4.0, "magnetisation_T": 0.29, "site_moments_μB": {"Mn": 3.29}, "with_spin_orbit": {"sizes_of_spin_moments_μB": {"Mn": 3.29}, "net_spin_moment_μB_per_formula_unit": 4.0}, "without_it_on_the_same_k_points": {"sizes_of_spin_moments_μB": {"Mn": 3.29}, "net_spin_moment_μB_per_formula_unit": 4.0}, "list_of_orders": [{"order": "parallel spins", "energy_meV_per_magnetic_atom": 0}, {"order": "spins opposed in all of the Mn–Mn pairs at 5.27 Å, none at 5.78 Å and all at 6.85 Å", "energy_meV_per_magnetic_atom": 0.0}, {"order": "spins opposed in half of the Mn–Mn pairs at 5.27 Å, half at 5.78 Å and none at 6.85 Å", "energy_meV_per_magnetic_atom": 0.1}, {"order": "spins opposed in all of the Mn–Mn pairs at 5.27 Å, half at 5.78 Å and half at 6.85 Å", "energy_meV_per_magnetic_atom": 0.1}]}, "ground_state": {"method": "r²SCAN+U", "program": "dft", "energy_above_hull_meV_per_atom": 0}, "notes_on_the_results": {"notes": ["By their coarse meshes of k-points, the list's energies can be several meV off.", "The lowest orders that were compared lie within 1 meV per magnetic atom of each other, so in this method the crystal would order only below about 10 K, if at all, unless other pairs of spins couple more strongly.", "The magnetic order is undecided, since the lowest states are too close to rank with confidence. One of them has opposed spins and no net moment, and the values are for another.", "This is the lowest state found from eight collinear starts. The list's distances and energies, per Mn, are from rougher runs with fewer k-points, on the structure relaxed from parallel spins. With the full k-points, and relaxed only where that promised a gain, the best other state lies within 0.1 meV per Mn of it. The gap depends on the order: in r²SCAN+U and on the same k-points, another state, with opposed spins and no net moment, has a gap that is 0.07 eV wider. The list leaves out further states, from +0.2 up.", "The electrons with a U may settle in several states, and this is the lowest that a search found in this cell."]}}